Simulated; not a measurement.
{"formula": "(NO2)2(S3O10)", "space_group": "Cc", "property": "effective masses", "method": {"name": "r²SCAN+rVV10 without spin–orbit coupling or phonons, as the bare bands' conductivity masses, averaged over each edge's carriers at 300 K", "program": "The DFT code and BoltzTraP2 26.3.1"}, "notes": ["A carrier's mass is the harmonic mean over directions.", "The distance to the next band is the least at one k-point, among the states within 0.1 eV of the edge.", "A density-of-states mass gives the effective density of states at 300 K, and can lie under the conductivity mass where a band isn't parabolic.", "Values are capped at 50 mₑ. A heavier mass is only rough, and the interpolation's noise can make it far too light.", "Coordinates of k are in the reciprocal axes of the conventional cell.", "The remaining notes are on the crystal's structure and ground state.", "In a crystal of molecules, the gap in r²SCAN+rVV10 was typically 35 to 45% narrower than by G₀W₀ in our tests."], "caution": "Some of these results are doubtful; see the notes after them.", "values": {"electron_mass_mₑ": "over 50", "electron_masses_by_direction_mₑ": {"at 18° from the normal to the bc plane": "over 50", "along b": "over 50", "at 18° from c": "over 50"}, "electron_density_of_states_mass_mₑ": 34, "effective_density_of_conduction_states_at_300_K_per_cm3": 5e+21, "conduction_bottom_at": "zone-boundary point k = (0.5, 0.5, −0.5)", "distance_to_the_next_conduction_band_eV": 0.0, "hole_mass_mₑ": 6.2, "hole_masses_by_direction_mₑ": {"along c": 3.1, "along b": 6.2, "normal to the bc plane": "over 50"}, "hole_density_of_states_mass_mₑ": 10, "effective_density_of_valence_states_at_300_K_per_cm3": 7.9e+20, "valence_top_at": "zone-boundary point k = (0.5, 0.5, 0)", "distance_to_the_next_valence_band_eV": 0.0}, "structure": {"cell": {"a": 19.248, "b": 7.056, "c": 7.485, "beta": 101.62}, "sites": [["N", "4a", 0, 0.1539, 0], ["N", "4a", 0.1941, 0.3461, 0.3443], ["S", "4a", 0.1999, 0.1791, 0.842], ["S", "4a", 0.3471, 0.2224, 0.9895], ["S", "4a", 0.4944, 0.1792, 0.9964], ["O", "4a", 0.0325, 0.4969, 0.5145], ["O", "4a", 0.0582, 0.1258, 0.0244], ["O", "4a", 0.1358, 0.374, 0.3103], ["O", "4a", 0.1617, 0.0029, 0.821], ["O", "4a", 0.1951, 0.2912, 0.0008], ["O", "4a", 0.1965, 0.291, 0.6793], ["O", "4a", 0.2526, 0.3239, 0.3775], ["O", "4a", 0.2852, 0.0902, 0.8876], ["O", "4a", 0.3469, 0.2245, 0.1794], ["O", "4a", 0.3471, 0.3969, 0.8927], ["O", "4a", 0.4091, 0.0903, 0.9523], ["O", "4a", 0.4415, 0.3235, 0.4751], ["O", "4a", 0.4982, 0.2908, 0.837], ["O", "4a", 0.4987, 0.2916, 0.1595]], "relaxed_in": "r²SCAN+rVV10", "starting_structure": "a calculated one from the Materials Project"}, "ground_state": {"method": "r²SCAN+rVV10", "program": "dft", "energy_above_hull_meV_per_atom": 0, "magnetic_order": "none"}, "notes_on_the_results": {"notes": ["The conduction band comes within 0.02 eV of its bottom at a point near k = (0, 0.5, 0) too.", "Electrons, whose edge lies at the zone-boundary point k = (0.5, 0.5, −0.5): 150 mₑ at 18° from the normal to the bc plane, 170 along b and 440 at 18° from c, with a harmonic mean of 200. Their band comes within 0.02 eV of that edge at a point near k = (0, 0.5, 0), where the gap counts as direct. Their density-of-states mass, with all bands and valleys, is 34.0 mₑ. At the edge's own wavevector, the next band lies 0.02 eV higher. Among the states within 0.1 eV of the edge, that vertical distance falls to zero.", "The valence band comes within 0.02 eV of its top at a point near k = (0, 0.5, 0) too.", "Holes, whose edge lies at the zone-boundary point k = (0.5, 0.5, 0): 3.14 mₑ along c, 6.15 along b and 2500 normal to the bc plane, with a harmonic mean of 6.22. Their band comes within 0.02 eV of that edge at a point near k = (0, 0.5, 0), where the gap counts as direct. Their density-of-states mass, with all bands and valleys, is 10.0 mₑ. At the edge's own wavevector, the next band lies 0.01 eV lower. Among the states within 0.1 eV of the edge, that vertical distance falls to zero."], "on_the_method": {"known_error": "We have no test on crystals of molecules or on bands as narrow as its electrons' and holes', whose masses depend strongly on the functional, and whose real carriers often hop as small polarons."}}, "run_times": {"this_property": ["r²SCAN+rVV10 single point with band energies, 6 runs (38 atoms, 24 k-points): from 29 s (bands at 2 k-points) to 5.0 min (bands at 320 k-points) on 16 vCPUs, summing to 15 min.", "BoltzTraP2, band interpolation and Boltzmann transport (38 atoms, 14 bands, 266 irreducible k-points): 6 s on 4 vCPUs (AMD EPYC).", "Together these used 4.1 vCPU-hours."]}}